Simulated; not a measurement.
{"defect": "a vacancy of O", "passivant": "2 F", "place": "2.3 Å into the amorphous InGaZnO₄ from interface 1, amorphous InGaZnO₄ under amorphous SiO₂", "stack": "amorphous SiO₂ on amorphous InGaZnO₄ (model 2)", "series": ["the passivants of one O vacancy (at O106, a vacancy of O) in a stack of amorphous SiO₂ on amorphous InGaZnO₄ (model 2), by the passivant", "2 F at the O vacancy of amorphous InGaZnO₄ in a stack of amorphous SiO₂ on amorphous InGaZnO₄ (model 2), by its depth at interface 1, amorphous InGaZnO₄ under amorphous SiO₂"], "model": "The clean cell has 245 atoms and is 11.0 × 11.0 Å in the plane. It repeats 14 Å of amorphous InGaZnO₄ and 13 Å of amorphous SiO₂, with no vacuum. The periodic stack has 14 Å of amorphous InGaZnO₄ and 13 Å of amorphous SiO₂, with two abrupt interfaces and no hydrogen. Both glasses were melted and quenched together, with walls to keep their cations from mixing, on the learned potential NEP89, and then annealed on the learned potential PET-MAD, while a restraint kept the layers from polarising along the normal. This one was chosen from 8 that r²SCAN relaxed, by their energies, gaps, built-in fields and odd coordinations. r²SCAN aged it by keeping whichever of 280 local disturbances lowered it, and relaxed its atoms and its period at a fixed area. It is one model of many possible local structures.", "method": "Plane-wave PAW DFT in our DFT code, with waves that fade out about a cutoff of 510 eV and end at 561, the one k-point (¼, ¼, ¼) and 0.01 eV of Gaussian smearing. The meta-GGA r²SCAN and the screened hybrid HSE06 each relaxed all the atoms, at a fixed lattice. The learned potential PET-MAD, which knows no charge, relaxed 52 starts of the bare defect and 60 with the passivant, and proposed their forms. Rough neutral single points, and then the relaxed states' orbitals, suggested which charges could be stable with the Fermi level between about -1.5 and 4.2 eV on HSE06's scale below. No charge past ±4 was tried, nor past ±2 in a cell that differs from the clean one only by an O atom or an added H. r²SCAN relaxed the likeliest forms, and any that were built by rule, with the charge +2, +1, 0 or −1 when bare and +2, +1 or 0 with the passivant. In each charge that the bare defect or the passivated one held, it also relaxed any new form among the lowest two that another learned potential found from those forms and 32 or more distortions. For the bare and the passivated defect that search had two rounds, whose starts and forms are counted together, repeats included. The second had more and other distortions, and handed up to twice as many forms to r²SCAN. In the end, in the model of the images, one Gaussian and its dipole were replaced, unless that gave a lower energy, by three Gaussian charges of either sign, at the defect's centre and 4 Å above and below it, which add up to its own and are fitted to the far atoms' potential. The forms were then ranked again. HSE06 relaxed the lowest of them, and further starts. Each charge's lowest state was then solved again with a free spin and a search for lower electronic states. A charge counts only if it stays at the defect, and its periodic images are removed by this study's own solution of Komsa and Pasquarello's model for layered dielectrics. The single points are only of the charges that HSE06 holds. So small a cell can't show a shallow level. A layer's band edges are calculated apart, in the same functional on a k-mesh, and lined up by the potential at its inner atoms. They are the bulk material's, and lack a thin layer's confinement, though a monolayer's are those of the lone sheet. A crystal's have r²SCAN's shift from spin–orbit coupling, which nothing else has, and a glass's lie in the tails of its bands. No energy has vibrations or temperature.", "known_errors": "Against 10 measured activation energies of H₂'s reaction with dangling bonds and of the H's loss, with zero-point terms, HSE06 was 0.35 eV off on average (16% of their size). That missed our marks, but beat predicting no change between like cases. The others' mean misses were: HISS 0.36 eV (17%), r²SCAN 0.39 eV (18%). At the Si and Ge of a channel, its barriers counted from H₂ in the gas were on average 0.33 eV too low (21%), and its energies to free an H atom 0.48 eV too high (18%). Some of the measured barriers count from H₂ dissolved in the oxide, which could move that first error by 0.1 eV (6%) either way. Those are all in Si, SiGe, SiC or SiO₂, and no other material's, passivant's or step's energy was checked. r²SCAN's anharmonic X–H stretches were on average 2.6% from 12 measured ones, some of them on free surfaces. That failed our check, as it did no better between like cases than predicting no change. Against 10 measured levels of dangling bonds at Si and SiC under SiO₂, HSE06 was 0.58 eV off on average (28% of the gap). That failed our check, as it did no better between like cases than predicting no change. On Si its +1/0 levels were on average 0.31 eV too low (28%), and its 0/−1 levels 0.13 eV too high (12%). On SiC those of a C adatom over a second-layer C, which may not be the measured centre, were 2.01 eV too high (62%). Against 46 measured levels of main-group defects in bulk crystals, placed in the middle of such stacks' channels, HSE06 gave a value for 43, and was 0.13 eV off on average (7% of the gap). That missed our marks, but beat predicting no change between like cases. Against 24 measured levels of transition metals placed likewise, HSE06 was 0.18 eV off on average (13% of the gap). That passed our check. Against 9 measured levels in insulators, which are less surely assigned, HSE06 gave a value for 7, and was 0.54 eV off on average (8% of the insulator's calculated gap), mostly too low. That missed our marks, but beat predicting no change between like cases. Against 36 measured valence offsets at insulators, HSE06 was 0.73 eV off on average (36% of their size), mostly too low. That missed our marks, but beat predicting no change between like cases. HSE06's isotropic hyperfine couplings were a median of 22% from 9 measured ones. That missed our marks, but beat predicting no change between like cases. This stack's HSE06 barrier for holes from amorphous InGaZnO₄ into amorphous SiO₂, as a mean over its interfaces, is 0.48 eV (30%) under one laboratory's measurement. A 4×4 k-mesh moved r²SCAN's formation energies of seven defects by up to 0.03 eV (about 1%) in a stack on Si that is 12 Å wide, and a Si vacancy's by 0.18 eV (about 5%) in one of 11 Å. The search for forms had one round unless the method says two, and it can miss a lower one, above all in a glass. After one round, a harder search put some charge over 0.1 eV lower in r²SCAN in 18 of 70 random defects, by 0.55 eV on average (19% of those formation energies) and up to 1.3. After two, a third round did so in 8 of 50 others, by 0.47 eV on average (23% of those formation energies) and up to 1.0. A state with fewer than two unpaired electrons had our DFT code's light search for lower electronic states, and its standard one lowered none of 180 such states. In 139 defects, VASP's r²SCAN levels on the same structures differed by 0.02 eV on average (0.8% of the first layer's HSE06 gap). In 73 cases drawn at random, a wider search from another seed found a passivated form over 0.1 eV lower in r²SCAN for 21, by up to 3.44 eV (74% of its binding energy). In 69 cases, VASP's r²SCAN binding energy on the same structures differed by 0.03 eV on average (0.5%).", "notes": ["The lone interstitial: In HSE06's charge −1 it brings the new bonds In23–F246, In24–O212, In29–O98, In30–F246 and Zn59–O77. Charge +2 and +1 is lower in part of the gap, with holes in a new bond between two of the stack's anions beside the F. At the valence edge only the ion is used, since such a glass can trap holes in that way by itself.", "Where a charge has rebonded, that goes into its binding and reaction energies too.", "Bare: In HSE06's charge +2 every held start rebonded, so that the defect left the site at which it was made, or spread into the glass. A level to a charge that stayed includes that rearrangement, which needn't be undone when the carrier returns.", "Bare: In HSE06 these atoms have left their sites in the clean stack, by up to 3.5 Å: in charge 0, Ga19 and Zn44. The energies and levels of such a charge include that rearrangement.", "Bare: In charge 0 the atoms ended in different forms in HSE06 and r²SCAN, so part of their difference is one of structure.", "Bare: No vacancy was annealed. An ionic glass can close up around an ionised one, so charge +2 may reach lower forms, which would raise its levels. In two bulk cells of amorphous IGZO, anneals gained 0.5 to 0.9 eV, though much of that may have been the glass's own ageing.", "Bare: A level within about 1 eV of an edge of amorphous InGaZnO₄ may be that of a carrier which the glass traps by itself, beside the defect.", "Bare: At a level outside the gap of amorphous InGaZnO₄, one of the two charges would in time give its carrier to those bands. It stays at the defect here, since this thin cell's gap is wider or its own atoms hold it.", "With the passivant: Other charges were tried only in r²SCAN, which gave none that HSE06 took up. This cell can't show a shallow level.", "The interstitial F that some binding energies count from isn't at the named place in every charge. In HSE06 its charge −1 lies 4.6 Å into the amorphous InGaZnO₄.", "Bare: In HSE06's charge +2 the atoms that have moved or rebonded reach nearly or right across the cell, so that form may need its own periodic images. "], "conventions": "Edges, levels and orbitals count from each functional's own valence edge of amorphous InGaZnO₄, where that layer comes nearest to the bare defect, though a lone interstitial inside that layer counts from the edge at its own place. A built-in field makes that edge vary with depth, which moves any energy that changes the charge. A binding energy is what it takes to remove the passivant, and a reaction energy is negative where passivation gives energy off. An energy at an edge or at mid-gap has the Fermi level there in amorphous InGaZnO₄, and each defect in its lowest held charge. Atoms keep their numbers in the clean stack, added ones follow those, and z runs across the layers. Each near atom is at its periodic image nearest the defect, so a bond may cross the cell's edge. An IAO charge is an atom's charge in our DFT code's intrinsic atomic orbitals.", "band_edges_eV": {"HSE06": {"amorphous InGaZnO₄": {"valence": 0.0, "conduction": 2.62}, "amorphous SiO₂": {"valence": -1.46, "conduction": 6.01}}, "r²SCAN": {"amorphous InGaZnO₄": {"valence": 0.0, "conduction": 1.51}, "amorphous SiO₂": {"valence": -1.45, "conduction": 4.92}}}, "binding_energy_eV": {"against 2 free F atoms": {"with both in charge 0": {"r²SCAN": 10.44}, "at the valence edge": {"HSE06": 3.42, "r²SCAN": 6.09}, "at mid-gap": {"HSE06": 6.04, "r²SCAN": 7.6}, "at the conduction edge": {"HSE06": 8.67, "r²SCAN": 9.11}}, "against 2 separate atoms of interstitial F, as found at one place 7.0 Å into the amorphous InGaZnO₄": {"at the valence edge, with that as the fluoride ion": {"HSE06": 1.9, "r²SCAN": 2.12}, "at mid-gap, with that as the fluoride ion": {"HSE06": 1.9, "r²SCAN": 2.12}, "at the conduction edge, with that as the fluoride ion": {"HSE06": 1.9, "r²SCAN": 2.12}}}, "reaction_energy_at_mid-gap_eV": {"exchanging atoms with F₂ molecules": {"HSE06": -4.49, "r²SCAN": -5.89}, "from 2 HF, giving off H₂": {"HSE06": 1.32, "r²SCAN": -0.25}}, "effect on the gap of amorphous InGaZnO₄": {"bare, it has the charge +2 across the gap, as a fixed charge or an ionised donor; with the passivant, it is neutral across the gap": ["HSE06", "HISS", "r²SCAN"]}, "lowest_held_charges_as_the_Fermi_level_rises_through_that_gap": {"bare": {"HSE06": ["+2"], "r²SCAN": ["+2"]}, "passivated": {"HSE06": ["0"], "r²SCAN": ["0"]}}, "charge_transition_levels_eV": {"bare": {"+2/+1, which are never the lowest together in HSE06": {"HSE06": 4.37, "r²SCAN": 3.16}, "+2/0": {"HSE06": 3.17, "r²SCAN": 2.17}, "+1/0, which are never the lowest together in HSE06": {"HSE06": 1.97, "r²SCAN": 1.19}}, "passivated": "No deep level was found."}, "agreement_of_the_functionals": {"spread_of_the_binding_energy_at_mid-gap": "1.56 eV, or 26% of HSE06's binding energy", "all_give_the_reaction_with_the_elements_one_sign": true, "all_give_one_effect_on_the_gap": true}, "bare_at_mid-gap_in_HSE06": [{"charge": "+2", "net_spin_moment_mu_B": 0, "atoms": [{"atom": "Ga19", "bonds_angstrom": {"O107": 1.832, "O126": 1.833, "O127": 1.843, "O202": 1.94}, "bond_angles_degrees": [91.3, 103.9, 105.6, 108.4, 122.3, 122.8], "iao_charge": 1.1, "iao_charge_in_the_clean_stack": 1.09}, {"atom": "Zn44", "bonds_angstrom": {"O224": 1.899, "O126": 1.932, "O186": 1.951, "O234": 2.079}, "bond_angles_degrees": [81.3, 102.8, 105.0, 114.7, 120.6, 129.0], "iao_charge": 1.53, "iao_charge_in_the_clean_stack": 1.53}, {"atom": "In33", "bonds_angstrom": {"O126": 2.053, "O79": 2.096, "O78": 2.115, "O122": 2.149, "O241": 2.151}, "iao_charge": 1.28, "iao_charge_in_the_clean_stack": 1.25}, {"atom": "Ga6", "bonds_angstrom": {"O120": 1.81, "O131": 1.831, "O113": 1.875, "O202": 1.97}, "bond_angles_degrees": [84.8, 89.7, 111.9, 112.1, 121.4, 131.3], "iao_charge": 1.1, "iao_charge_in_the_clean_stack": 1.08}, {"atom": "O126", "bonds_angstrom": {"Ga19": 1.833, "Zn44": 1.932, "In33": 2.053}, "bond_angles_degrees": [110.9, 120.1, 122.1], "iao_charge": -0.96, "iao_charge_in_the_clean_stack": -0.93}, {"atom": "In32", "bonds_angstrom": {"O107": 2.054, "O82": 2.08, "O105": 2.137, "O96": 2.175, "O234": 2.29}, "iao_charge": 1.21, "iao_charge_in_the_clean_stack": 1.21}, {"atom": "O186", "bonds_angstrom": {"Si157": 1.653, "Zn44": 1.951, "Zn56": 2.098}, "bond_angles_degrees": [91.5, 110.9, 123.1], "iao_charge": -1.14, "iao_charge_in_the_clean_stack": -1.03}, {"atom": "In34", "bonds_angstrom": {"O98": 1.987, "O222": 2.086, "O78": 2.149, "O183": 2.196, "O82": 2.289}, "iao_charge": 1.3, "iao_charge_in_the_clean_stack": 1.29}], "distances_across_the_defect_angstrom": {"Ga19–Zn44": 3.26, "Zn44–In33": 3.28, "Ga19–In33": 3.4}, "new_bonds_angstrom": {"Ga6–O202": 1.97, "Ga19–O126": 1.83, "In28–O134": 2.2, "In32–O96": 2.17, "In33–O126": 2.05, "In36–O192": 2.13, "Zn44–O126": 1.93, "Zn53–O92": 2.14, "Zn56–O186": 2.1, "Zn59–O131": 2.07, "Zn60–O66": 2.17}, "broken_bonds_angstrom": {"Ga6–O126": 3.47, "In32–O126": 4.05, "In33–O186": 3.16, "In34–O192": 3.2, "In36–O87": 3.4, "In38–O96": 3.24, "Zn48–O126": 4.79, "Zn53–O73": 3.4, "Zn56–O131": 3.07, "Zn60–O107": 3.48}, "largest_move_of_a_host_atom_angstrom": {"within 5 Å": 3.37, "beyond": 1.25}, "included_correction_for_periodic_images_eV": 0.31}], "passivated_in_HSE06": [{"charge": "0", "net_spin_moment_mu_B": 0, "atoms": [{"atom": "F246", "bonds_angstrom": {"Ga19": 1.898, "Zn44": 2.179, "In33": 2.262}, "bond_angles_degrees": [92.3, 128.3, 137.7], "iao_charge": -0.54}, {"atom": "F247", "bonds_angstrom": {"Zn44": 1.958, "In28": 2.04}, "bond_angles_degrees": [166.6], "iao_charge": -0.65}, {"atom": "Ga19", "bonds_angstrom": {"O107": 1.803, "O202": 1.814, "O127": 1.82, "F246": 1.898}, "bond_angles_degrees": [94.7, 95.0, 105.1, 119.3, 119.5, 121.4], "iao_charge": 1.15, "iao_charge_in_the_clean_stack": 1.09}, {"atom": "Zn44", "bonds_angstrom": {"O224": 1.921, "F247": 1.958, "O186": 1.989, "O234": 2.091, "F246": 2.179}, "iao_charge": 1.56, "iao_charge_in_the_clean_stack": 1.53}, {"atom": "In33", "bonds_angstrom": {"O241": 2.093, "O122": 2.106, "O79": 2.131, "O78": 2.203, "O186": 2.23, "F246": 2.262}, "iao_charge": 1.3, "iao_charge_in_the_clean_stack": 1.25}], "distances_across_the_defect_angstrom": {"Zn44–In33": 3.2, "Ga19–Zn44": 3.67, "Ga19–In33": 3.88}, "new_bonds_angstrom": {"Ga19–F246": 1.9, "In28–F247": 2.04, "In33–F246": 2.26, "Zn44–F246": 2.18, "Zn44–F247": 1.96}, "largest_move_of_a_host_atom_angstrom": {"within 5 Å": 0.35, "beyond": 0.22}, "included_correction_for_periodic_images_eV": 0.0, "near_atoms_angstrom": {"F246": [0.38, 0.33, -0.82], "F247": [-0.56, -0.53, 1.39], "Zn44": [1.08, -1.2, 0.56], "In33": [0.99, 2.0, 0.57], "O186": [2.25, 0.27, 1.2], "Ga19": [-0.11, 0.13, -2.65], "O113": [-2.67, 1.15, -0.11], "O241": [-0.49, 2.01, 2.06], "In28": [-2.2, 0.54, 1.96], "O234": [1.55, -2.27, -1.18], "O126": [-1.96, -1.77, -1.45], "Ga6": [-3.05, -0.62, -0.61], "O224": [0.54, -2.95, 1.16], "O202": [-1.52, 1.27, -2.55], "O78": [-0.4, 3.34, -0.49], "O122": [2.15, 2.58, -1.08], "O127": [1.48, 0.73, -3.3], "O107": [-0.34, -1.5, -3.39], "O120": [-3.41, -0.97, 1.13], "O79": [2.46, 3.15, 1.59], "O207": [-1.94, -0.55, 3.88], "O218": [-1.53, -2.97, 2.91]}}], "higher_forms_with_the_passivant": {"charge 0": {"r²SCAN": [{"eV_higher": 1.07, "net_spin_moment_mu_B": 0, "new_bonds_angstrom": {"Ga5–F246": 2.15, "Ga19–F247": 2.0, "In33–F247": 2.27, "Zn44–F246": 2.04, "Zn44–F247": 2.13, "Zn56–F246": 2.04}}]}}, "charges_tried_and_not_held_with_the_passivant": {"r²SCAN": {"+2": "a hole lay in the stack's own filled states, wholly or in part", "+1": "a hole lay in the stack's own filled states, wholly or in part"}}, "run_times": ["r²SCAN relaxation in our DFT code, 56 runs (244 to 246 atoms): 64 to 1,120 s each on 16 vCPUs (AMD EPYC, Intel Xeon).", "search of the defect's forms with the learned potential PET-MAD, 6 runs (244 to 246 atoms): 217 to 716 s each on 16 vCPUs (AMD EPYC, Intel Xeon).", "r²SCAN single point with a search for lower states in our DFT code, 11 runs (244 to 246 atoms): 119 to 675 s each on 16 vCPUs (AMD EPYC, Intel Xeon).", "r²SCAN rough single points on the proposed forms in our DFT code, 12 runs (244 to 246 atoms): 69 to 162 s each on 16 vCPUs (AMD EPYC, Intel Xeon).", "relaxations with a learned potential, and not DFT, 13 runs (244 to 246 atoms): 8 to 19 s each on one shared H100.", "HSE06 relaxation in our DFT code (245 atoms): 499 s on 16 vCPUs (AMD EPYC).", "HSE06 single point with a search for lower states in our DFT code, 7 runs (244 to 246 atoms): 33 to 57 s each on one H200.", "HSE06 relaxation in our DFT code, 9 runs (244 to 246 atoms): 14 to 57 s each on one H200.", "HISS single point with a search for lower states in our DFT code, 5 runs (244 to 246 atoms): 49 to 92 s each on one H200.", "TASK single point with a search for lower states in our DFT code, 4 runs (244 to 245 atoms): 170 to 432 s each on 16 vCPUs (AMD EPYC, Intel Xeon).", "HSE06 relaxation in our DFT code, 2 runs (246 atoms): 22 to 42 s each on one H100.", "HSE06 single point with a search for lower states in our DFT code (246 atoms): 39 s on one H100."]}